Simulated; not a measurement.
{"formula": "LaTe", "space_group": "Fm-3m", "property": "the elastic constants, and the bulk, shear and Young's moduli", "method": {"name": "small strains, starting from the crystal as relaxed in PBE", "program": "our DFT code", "run_in": "PBE", "as_run": ["Our DFT code strained the relaxed crystal, in PBE."], "in_general": "The cell is strained slightly along each independent direction, its atoms are relaxed, and the elastic constants are read from the stresses, in the ground state's own method and magnetic order. The moduli are Hill's means for a dense polycrystal at 0 K. They say how a perfect crystal gives at first, and nothing of when it yields or breaks. Our DFT code, VASP or ABINIT gives the forces and stresses, and our own scripts fit the constants to them. Outside our DFT code they also relax the atoms, and they correct VASP's stress for its cutoff."}, "notes": ["Our DFT code strained the relaxed crystal, in PBE."], "caution": "Some of these results are doubtful; see the notes after them.", "structure": {"cell": {"a": 6.487}, "sites": [["La", "4a", 0, 0, 0], ["Te", "4b", 0.5, 0.5, 0.5]], "relaxed_in": "PBE", "starting_structure": "a measured one from the Crystallography Open Database"}, "values": {"bulk_modulus_in_GPa": 55, "shear_modulus_in_GPa": 21, "Young's_modulus_in_GPa": 57}, "notes_on_the_results": {"notes": ["Elastic constants in GPa (atoms relaxed under strains of about 2%): C₁₁ = 139, C₁₂ = 13.3, C₄₄ = 8.3.", "A polycrystal, by Hill's mean: bulk modulus 55.3 GPa, shear modulus 21.4 GPa, Young's modulus 56.9 GPa, Poisson's ratio 0.33. The crystal is so anisotropic that the mean is only a rough guide, since Reuss's and Voigt's bounds put the shear modulus between 12.7 and 30.2 GPa."]}, "run_times": {"this_calculation": ["Our DFT code, PBE relaxation in a fixed cell for the elastic constants, 2 runs (2 atoms, 18×18×18 k-mesh, 1 step): 5 s each on 16 vCPUs (AMD EPYC)."]}}